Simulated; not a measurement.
{"formula": "KCrSnSe4", "space_group": "Pm", "property": "effective masses", "method": {"name": "r²SCAN+rVV10 without spin–orbit coupling or phonons, as the bare bands' conductivity masses, averaged over each edge's carriers at 300 K", "program": "The DFT code and BoltzTraP2 26.3.1", "known_error": "We have no test on magnets, whose masses depend strongly on the functional."}, "notes": ["A carrier's mass is the harmonic mean over directions.", "The distance to the next band is the least at one k-point, among the states within 0.1 eV of the edge.", "Spin–orbit coupling on its heavy atoms can change the masses markedly.", "The moments are held in their order, which a real crystal may have lost at 300 K. Another order, even of nearly the same energy, can halve or double a heavy mass.", "The remaining notes are on the crystal's structure and ground state.", "Without a U, the gap in r²SCAN+rVV10 of a compound with moments on an open d shell can be several times too narrow.", "r²SCAN+rVV10 can choose the wrong magnetic order, or give one to a crystal that really has none."], "values": {"electron_mass_mₑ": 0.57, "electron_masses_by_direction_mₑ": {"along a": 0.33, "along b": 0.52, "normal to the ab plane": 3.1}, "electron_density_of_states_mass_mₑ": 0.77, "effective_density_of_conduction_states_at_300_K_per_cm3": 1.7e+19, "distance_to_the_next_conduction_band_of_its_spin_eV": 1.11, "hole_mass_mₑ": 0.94, "hole_masses_by_direction_mₑ": {"along b": 0.39, "along a": 1.7, "normal to the ab plane": 43}, "hole_density_of_states_mass_mₑ": 2.8, "effective_density_of_valence_states_at_300_K_per_cm3": 1.2e+20, "distance_to_the_next_valence_band_of_its_spin_eV": 0.0}, "structure": {"cell": {"a": 6.489, "b": 3.82, "c": 8.127, "beta": 106.55}, "sites": [["K", "1a", 0, 0, 0], ["Cr", "1a", 0.1403, 0, 0.5073], ["Sn", "1b", 0.6423, 0.5, 0.5049], ["Se", "1a", 0.5284, 0, 0.6984], ["Se", "1a", 0.7535, 0, 0.3114], ["Se", "1b", 0.0559, 0.5, 0.6895], ["Se", "1b", 0.2275, 0.5, 0.3257]], "relaxed_in": "r²SCAN+rVV10", "starting_structure": "a calculated one, made by putting other elements into a structure from the Materials Project or the Crystallography Open Database and relaxing it with the learned potential PET-OMat"}, "ground_state": {"method": "r²SCAN+rVV10", "program": "dft", "energy_above_hull_meV_per_atom": 0, "magnetic_order": "antiferromagnetic"}, "notes_on_the_results": {"notes": ["The magnetic cell is twice as large as the crystal's primitive cell. That folds the bands, so the next band can be the same one, brought from another wavevector."]}, "run_times": {"this_property": ["r²SCAN+rVV10 single point with band energies, 6 runs (14 atoms, 120 k-points, spin-polarised): from 37 s (bands at 44 k-points) to 3.6 min (bands at 320 k-points) on 16 vCPUs, summing to 13 min.", "BoltzTraP2, band interpolation and Boltzmann transport (14 atoms, 12 bands, 821 irreducible k-points): 27 s on 4 vCPUs (Intel Xeon).", "Together these used 3.5 vCPU-hours."]}}